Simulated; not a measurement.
{"formula": "InSiS3", "space_group": "C2/m", "property": "point defect", "of": {"defect": "Br on S's site", "site": ["S", "4i", 0.4303, 0, 0.7359]}, "method": {"name": "DD-RSH-CAM supercell at one k-point, with the atoms held where r²SCAN+rVV10 left them after a search in PBEsol, and corrected for its size", "program": "VASP 6.6.1, with our DFT code for the band gap and the permittivities, and pydefect 0.10.1 for the correction", "known_error": "Seventeen donors' levels were 0.19 eV from measured ones on average, but the six deeper than 0.1 eV were 0.4 off and the worst 1.7."}, "notes": ["Only the nearest neighbours are listed, so longer bonds may be left out.", "The remaining notes are on the crystal's structure and ground state.", "The gap in r²SCAN+rVV10 is typically 20 to 30% too narrow, by our tests."], "caution": "Some of these results are doubtful; see the notes after them.", "structure": {"cell": {"a": 11.987, "b": 3.532, "c": 10.344, "beta": 91.49}, "sites": [["In", "4i", 0.0937, 0, 0.082], ["Si", "4i", 0.3942, 0, 0.2956], ["S", "4i", 0.1464, 0, 0.5897], ["S", "4i", 0.3091, 0, 0.1141], ["S", "4i", 0.4303, 0, 0.7359]], "relaxed_in": "r²SCAN+rVV10", "starting_structure": "a calculated one from the Alexandria database"}, "values": {"host_band_gap_eV": 2.61, "stable_charges": null, "transition_levels": [{"charges": "+1/-1", "above_valence_band_eV": null, "below_conduction_band_eV": null}]}, "ground_state": {"method": "r²SCAN+rVV10", "program": "our DFT code", "energy_above_hull_meV_per_atom": 61, "magnetic_order": "none"}, "notes_on_the_results": {"notes": ["Charges from +1 to −1 were calculated, in a supercell of 50 atoms whose images lie 10.3 Å apart. There, at one mean-value k-point, away from Γ, VASP relaxed twelve defect structures with PBEsol, and then, with r²SCAN+rVV10, the best at each charge that the defect held. A relaxation stops, often at its first step in the second functional, once it is predicted to gain under 4 meV more in the first or 8 meV in the second, and that gain is counted. One that runs out of steps may have up to 50 meV left. The size correction (after Kumagai and Oba) uses a static permittivity of 7.3 to 14.6 by axis. Of three sites it is on the one that is lowest at a charge of +1, by 0.05 and 0.19 eV in PBEsol. Its other charges were started only there, and on another site its levels may differ.", "VASP then ran DD-RSH-CAM on two of the defect's structures and on the perfect cell, with the atoms held. Those are the states that were stable in r²SCAN or might become so, and the hybrid hasn't tested any other charge. The valence-band top is the perfect cell's highest level, moved by r²SCAN's step from its k-point to the true top, and the gap of 2.6 eV is DD-RSH-CAM's by our DFT code. DD-RSH-CAM's share of exact exchange falls from 100% at short range to 16% at long range, which is the inverse of the crystal's electronic permittivity, and is half way between at 0.4 Å.", "As the Fermi level rises through the gap, the defect's charge seems to go from +1 to −1. (+1/−1) isn't settled: at a charge of 0, the search for a trapped electron found only one that has at most a quarter of its orbital on any one atom, and whose depth this method can't give. Whatever that state's energy, the charges +1 and −1 cross 1.84 eV above the valence-band top and 0.77 eV below the conduction-band bottom, so the donor level is at least that deep. The charge of −1 may not be stable at all, since the state at a charge of 0 may lie lower.", "Counting from the valence-band top, the study from r²SCAN+rVV10's energies, in HSE06's gap of 2.3 eV, has (+1/−1) unsettled at 1.61 eV.", "At a charge of +1, it has 1 Si at 2.32 Å, where S had 1 Si at 2.14 Å and 2 In at 2.60 Å (of which 2 In are now 3.02 Å away). At a charge of −1, it has 1 Si at 2.27 Å, where S had 1 Si at 2.14 Å and 2 In at 2.60 Å (of which 2 In are now 3.20 to 3.23 Å away), and lies 0.9 Å off the site.", "The remaining notes are on the crystal's structure and ground state.", "The crystal lies 61 meV per atom above another structure of this formula, one built by analogy with a form of InSiTe₃, in space group P-31m."]}, "run_times": {"this_property": ["Our DFT code, r²SCAN DFPT permittivity and Born charges with their ground state (10 atoms, 80 k-points, further k-points of its own for the field's response): 11 s on 16 vCPUs (AMD EPYC).", "Our DFT code, RPA@r²SCAN dielectric matrix at one q-point with its ground state (10 atoms, 3 k-points, 913 empty bands, 150 eV screening cutoff): 21 s on 16 vCPUs (Intel Xeon).", "Our DFT code, DD-RSH-CAM single point (10 atoms, 60 k-points): 71 s on 16 vCPUs (Intel Xeon).", "Our DFT code, DD-RSH-CAM's screened stand-in single point with band energies (10 atoms, 60 k-points, bands at 6 k-points): 2.0 min on 16 vCPUs (Intel Xeon).", "Our DFT code, r²SCAN single point, 2 runs (10 atoms): 8 s (60 k-points) and 14 s (192 k-points) on 4 vCPUs (AMD EPYC).", "Our DFT code, r²SCAN single point with band energies (10 atoms, 60 k-points, bands at 105 k-points): 8 s on 16 vCPUs (AMD EPYC).", "Our DFT code, r²SCAN single point with band energies, 2 runs (10 atoms, 60 k-points): 9 s (bands at 44 k-points) and 11 s (bands at 33 k-points) on 4 vCPUs (AMD EPYC).", "Our DFT code, HSE06 single point with band energies (10 atoms, 60 k-points, bands at 6 k-points): 86 s on 16 vCPUs (AMD EPYC).", "Our DFT code, r²SCAN single point with band energies (10 atoms, 96 k-points, bands at 4 k-points): 14 s on 4 vCPUs (Intel Xeon).", "Our DFT code, r²SCAN DFPT Γ-point phonons, permittivity and Born charges with their ground state (10 atoms, 80 k-points, further k-points of its own for the field's response): 22 s on 16 vCPUs (AMD EPYC).", "pydefect, finite-size charge corrections, 28 runs: 2 to 3 s each on 4 vCPUs, summing to 65 s.", "Its runs, timed or not, include those on the perfect crystal, and the semilocal search for the defect's structures."]}}